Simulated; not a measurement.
{"material": "amorphous Sn₆₆Si₂₇Zn₇ oxide", "family": "amorphous oxide semiconductors", "design": {"base": "Sn", "second": "Zn", "second_percent": 7, "third": "Si", "third_percent": 27, "fourth": null, "fourth_percent": 0}, "nominal_atomic_percent": {"O": 65.87, "Si": 9.22, "Sn": 22.53, "Zn": 2.39}, "method": "The learned potential PET-MAD-S 1.6 cooled 6 melts of about 98 atoms (starting temperature 3700 to 4100 K) at 81 to 90 K/ps, with its pressure corrected to DFT's, to 45% of their starting temperature, and then to 300 K in a few ps. r²SCAN+rVV10 then relaxed each glass's atoms and volume at 0 K. Springs kept the hot anions from pairing. So fast a quench leaves more disorder than a real glass has, and the composition may really crystallise or unmix. VASP then calculated the cells in r²SCAN+rVV10 at one k-point, without spin. A cell counts as relaxed if no force is over 0.15 eV/Å. A learned potential proposes how the ions follow a strain or a field, and directions in which it slides are pinned. That can leave one cell's modulus a fifth too high. The moduli are Voigt's averages, an upper bound. Neighbours are counted within 1.32 times the cation's usual distance to its three nearest anions, and their means are over the cations. The mean bond length averages each kind of bond's median. The formation energy is from the elements' crystals and molecules, whose runs had their own cutoff and k-meshes, with no correction. The electrons' responses are plain r²SCAN's. ε∞ is from our DFT code, by perturbation theory on a 3×3×3 mesh, with the cells as VASP had relaxed them. The ions' part of κ is VASP's, with Born charges from a finite field at one k-point. The spectrum is VASP's, of independent electrons on a 3×3×3 mesh, with the empty bands raised by HSE06's shift. Tauc's line is fitted where α is 30,000 to 200,000 per cm, and no gap is given where it ends well below the cells' lowest transitions. The index is at 633 nm, from our DFT code's ε∞, with that spectrum's dispersion.", "check_against_measurements": {"summary": "Against measurements on dense films and bulk glasses of oxides and oxynitrides, this method's mean error, and its root-mean-square error in a change, were: density 1% low and 5% (45 cases); Young's modulus 18% low and 21% (29 cases); index 1% high and 3% (34 cases); dielectric constant κ 3% low and 37% (76 cases); Tauc gap 13% low and 23% (31 cases, and 1 with no value). Over amorphous materials of all sorts, they were 1% high and 2% for 50 bond lengths, and 1% high and 13% for 53 coordination numbers. No formation energy or thermal conductivity was compared. Those cases had ε∞ from VASP's finite field at one k-point, so the index and κ with our DFT code's ε∞ haven't been compared with measurements.", "properties": {"density": {"bar": "met", "least_change_taken_as_resolved": "12%"}, "Young's modulus": {"bar": "missed, with an error in a change of 21% (23% among films), against a bar of 11% and 64% for predicting no change", "least_change_taken_as_resolved": "26%"}, "refractive index": {"bar": "missed, with an error in a change of 4.1% among films, against a bar of 3.5% and 19% for predicting no change", "least_change_taken_as_resolved": "7%"}, "dielectric constant κ": {"bar": "missed, with an error in a change of 37% (45% among films), against a bar of 15% and 90% for predicting no change", "least_change_taken_as_resolved": "57%"}, "mean bond length": {"bar": "missed, with an error in a change of 2.7% among films, against a bar of 2% and 22% for predicting no change", "least_change_taken_as_resolved": "4%"}, "mean coordination number": {"bar": "missed, with an error in a change of 13% (15% among films), against a bar of 10% and 69% for predicting no change", "least_change_taken_as_resolved": "17%"}}}, "density_g_per_cm3": {"mean": 5.271, "standard_error": 0.092, "cells": 6}, "youngs_modulus_gpa": {"mean": 93.945, "standard_error": 4.331, "cells": 6}, "refractive_index": {"mean": 1.917, "standard_error": 0.023, "cells": 4}, "static_dielectric_constant": {"mean": 10.937, "standard_error": 0.591, "cells": 4}, "tauc_gap_ev": {"mean": 2.979, "standard_error": 0.046, "cells": 4}, "mean_coordination": {"mean": 5.189, "standard_error": 0.032, "cells": 6}, "mean_bond_length_angstrom": {"mean": 1.968, "standard_error": 0.002, "cells": 6}, "formation_energy_ev_per_atom": {"mean": -2.013, "standard_error": 0.007, "cells": 6}, "reuss_lower_bound_on_youngs_modulus_gpa": 79.278, "neighbours": {"O": {"Si": {"number": 0.57, "median_distance_angstrom": 1.635}, "Sn": {"number": 1.943, "median_distance_angstrom": 2.059}, "Zn": {"number": 0.175, "median_distance_angstrom": 2.038}}, "Si": {"O": {"number": 4.093, "median_distance_angstrom": 1.635}}, "Sn": {"O": {"number": 5.669, "median_distance_angstrom": 2.059}}, "Zn": {"O": {"number": 4.857, "median_distance_angstrom": 2.038}}}, "spectrum": {"note": "Near and below the gap it includes the defect states that so fast a quench leaves.", "photon_energy_ev": [2.0, 2.5, 3.0, 3.5, 4.0, 4.5, 5.0, 5.5, 6.0], "epsilon_2": [0.0, 0.0, 0.014, 0.111, 0.397, 0.666, 0.977, 1.245, 1.449]}, "notes_on_the_results": {"remarks": ["HSE06's highest filled and lowest empty levels at Γ, which may be a defect's, lie 2.96, 2.91, 2.95, 2.68 eV apart in the cells. It puts the six levels on each side of the gap 1.18 eV further apart, on average, than r²SCAN does.", "Tauc's line is fitted to the cells' mean r²SCAN spectrum of independent electrons, raised by that much, where α is 30,000 to 200,000 cm⁻¹. α first reaches 10,000 cm⁻¹ at 3.55 eV and 100,000 cm⁻¹ at 4.85 eV.", "The cells' own indices are 1.850, 1.941, 1.957, 1.917, and those cells' mean density is 5.225 g/cm³."]}, "run_times": ["melt and quench on the learned potential PET-MAD-S 1.6, 6 runs (97 to 100 atoms): 6,099 to 15,128 s each on 4 vCPUs (AMD EPYC).", "r²SCAN response to a field in our DFT code, 4 runs (97 to 100 atoms): 26 to 33 s each on one H100."]}